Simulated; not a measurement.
{"formula": "CaNi3AgB", "space_group": "P6/mmm", "property": "phonon-limited electrical resistivity", "method": {"name": "Harmonic phonons and their coupling to the electrons by linear response in r²SCAN, without spin–orbit coupling, and then the Boltzmann equation, whose result our own script scales to the converged plasma energy", "program": "dft", "known_error": "In our tests it gave 0.35 to 1.6 times the measured resistivities of 37 compounds, and typically 0.85 times."}, "notes": ["The mesh of phonons stands for a supercell 14 Å wide. The electrons' smearing of 0.4 eV, with which the phonons were calculated, can hide a weak charge-density wave. For the sums over the Fermi surface, the phonons and their coupling were interpolated onto a much denser mesh.", "The resistivity that is given without an axis is the inverse of the conductivity's mean over directions, the mean free path is a mean too, and the plasma energy a root mean square.", "In our tests on 20 superconductors, λ in r²SCAN was typically 1.5 times the value inferred from experiment."], "structure": {"cell": {"a": 5.15, "c": 7.077}, "sites": [["Ca", "1a", 0, 0, 0], ["Ca", "1b", 0, 0, 0.5], ["Ni", "6i", 0.5, 0, 0.3134], ["Ag", "2c", "1/3", "2/3", 0], ["B", "2d", "1/3", "2/3", 0.5]], "relaxed_in": "r²SCAN", "starting_structure": "a calculated one, made by putting other elements into a structure from the Materials Project or the Crystallography Open Database and relaxing it with the learned potential PET-OMat"}, "values": {"resistivity_300K_microohm_cm": 12, "resistivity_by_axis_300K_microohm_cm": {"a": 22, "c": 6.0}, "resistivity_rise_300K_percent_per_K": 0.4, "resistivity_77K_microohm_cm": 1.5, "resistivity_of_8nm_wire_along_best_of_three_axes_300K_microohm_cm": 13, "current_weighted_mean_free_path_300K_nm": 16, "drude_lifetime_300K_fs": 28, "electronic_thermal_conductivity_by_wiedemann_franz_300K_W_per_m_K": 63, "plasma_energy_eV": 3.8, "plasma_energy_by_axis_eV": {"a": 2.8, "c": 5.3}, "root_mean_square_fermi_speed_1e6_m_per_s": 0.51, "states_of_both_spins_at_fermi_level_per_eV_per_atom": 0.29, "electron_phonon_coupling_lambda": 0.16, "transport_electron_phonon_coupling": 0.16, "phonon_energy_below_which_half_of_the_transport_coupling_lies_meV": 21, "phonon_energy_below_which_half_of_the_resistivity_at_77K_lies_meV": 17}, "ground_state": {"method": "r²SCAN", "program": "dft", "energy_above_hull_meV_per_atom": 0, "magnetic_order": "none"}, "notes_on_the_results": {"notes": ["In μΩ cm, the resistivity is 1207 times the transport coupling, λ_tr, over the square of the plasma energy in eV, times 0.89 for how fully 300 K excites the phonons, and times 0.99 for the rest: the current favours the states that scatter least, and the bands change within kT of the Fermi level. The rise with temperature and the value at 77 K are by Ziman's formula, which at 77 K lay 10 to 80% above the full Boltzmann equation in our tests.", "The wire is a square one along c, the best of three directions at right angles, whose walls scatter every electron diffusely. Wires in other directions may differ: in our two tests on cubic metals, they gave up to 7% more in NiAl, and about twice as much in ReO₃.", "The mean free path isn't scaled to the converged plasma energy, and its convergence with the mesh for the Fermi surface wasn't checked. With an eighth of the points on the mesh for the Fermi surface, the resistivity comes out 2% higher, and changes by up to 3% along single directions, and the wire's differs by 1%. The full mesh's density of states is within 3% of the converged one. The phonons' own mesh wasn't refined. At q = (0.5, 0, 0) and q = (0.5, 0, 0.5) in the reciprocal axes of the cell that is given, where a distortion would double the primitive cell, the phonons are merely interpolated, so an instability there could be missed."]}, "run_times": {"this_property": ["r²SCAN single point, 2 runs (12 atoms): 10 s (100 k-points) and 29 s (700 k-points) on 4 vCPUs (Intel Xeon).", "r²SCAN relaxation (12 atoms, 294 k-points, 5 steps): 10 s on 16 vCPUs (Intel Xeon).", "r²SCAN DFPT electron–phonon coupling with its ground state, Boltzmann resistivity and Eliashberg equations (12 atoms, 144 k-points, 18-point q-mesh, 3,888-point fine k- and q-mesh): 11 min on 60 vCPUs (Intel Xeon).", "Together these used 11 vCPU-hours."]}}